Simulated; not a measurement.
{"series": "Loss of Cl from MCl2(OEt) as a radical, in the gas", "what_changes": "the central atom, M", "about": "These values are gathered from the members' own records, and the series may have further members that aren't given here. A pair of members is compared in the methods that have both. The methods disagree on it if two put it in opposite orders, each by more than any stated margin, and it's otherwise too close to tell if one is within that margin. Signs are counted likewise. A percentage is null where the mean size is within the margin. Agreement between methods doesn't show that they're right.", "quantities": [{"quantity": "the reaction's enthalpy at 298 K, in kJ/mol", "methods_and_checks": ["Single points, in Gaussian bases, on PBE0-D3(BJ) structures, with shared vibrational and spin–orbit terms. CCSD(T) is in a triple-zeta basis, with MP2's correction to quadruple zeta. A member may never have been made. The check that follows covers only the members that are marked as within it. On 36 measured main-group bond enthalpies (nearly all to H, halogens or alkyls, and none of them to Ga or In), ωB97M-V is off by a mean of 10 kJ/mol (3.1%), and passes the marks that were set beforehand."], "members": [{"member": "BCl2(OEt)", "ωB97M-V": 510.9, "PBE0-D3(BJ)": 494.8, "r²SCAN-D4": 489.2, "ωB97M(2)": 503.9, "CCSD(T)": 496.3}, {"member": "AlCl2(OEt)", "ωB97M-V": 497.9, "PBE0-D3(BJ)": 476.0, "r²SCAN-D4": 480.9, "ωB97M(2)": 485.6, "CCSD(T)": 486.3}, {"member": "InCl2(OEt)", "ωB97M-V": 367.3, "PBE0-D3(BJ)": 355.2, "r²SCAN-D4": 353.8, "ωB97M(2)": 365.5, "CCSD(T)": 359.9}], "agreement": {"margin": 4.0, "all methods": {"on_each_member's_sign": {"agree": 3, "disagree": 0}, "on_each_pair's_order": {"agree": 3, "disagree": 0}}, "PBE0-D3(BJ) against ωB97M-V": {"on_each_member's_sign": {"agree": 3, "disagree": 0}, "on_each_pair's_order": {"agree": 3, "disagree": 0}, "mean_difference": -16.7, "mean_absolute_difference_as_percent_of_the_mean_size": 3.6, "mean_absolute_difference_in_changes_between_members_as_percent_of_their_mean_size": 6.8}, "r²SCAN-D4 against ωB97M-V": {"on_each_member's_sign": {"agree": 3, "disagree": 0}, "on_each_pair's_order": {"agree": 3, "disagree": 0}, "mean_difference": -17.4, "mean_absolute_difference_as_percent_of_the_mean_size": 3.8, "mean_absolute_difference_in_changes_between_members_as_percent_of_their_mean_size": 5.7}, "ωB97M(2) against ωB97M-V": {"on_each_member's_sign": {"agree": 3, "disagree": 0}, "on_each_pair's_order": {"agree": 3, "disagree": 0}, "mean_difference": -7.03, "mean_absolute_difference_as_percent_of_the_mean_size": 1.5, "mean_absolute_difference_in_changes_between_members_as_percent_of_their_mean_size": 7.3}, "CCSD(T) against ωB97M-V": {"on_each_member's_sign": {"agree": 3, "disagree": 0}, "on_each_pair's_order": {"agree": 3, "disagree": 0}, "mean_difference": -11.2, "mean_absolute_difference_as_percent_of_the_mean_size": 2.4, "mean_absolute_difference_in_changes_between_members_as_percent_of_their_mean_size": 5.0}}}, {"quantity": "the length of the bond that breaks, in Å", "methods_and_checks": ["Relaxed in PBE0-D3(BJ), in the DFT code. On 33 measured gas-phase bond lengths, PBE0-D3(BJ) is off by a mean of 0.009 Å (0.5%), and passes the marks that were set beforehand."], "members": [{"member": "BCl2(OEt)", "PBE0-D3(BJ)": 1.765}, {"member": "AlCl2(OEt)", "PBE0-D3(BJ)": 2.08}, {"member": "InCl2(OEt)", "PBE0-D3(BJ)": 2.312}]}]}